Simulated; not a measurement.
{"formula": "MgMn4S8", "space_group": "F-43m", "property": "relaxed structure and formation energy", "method": {"name": "r²SCAN", "program": "dft", "known_error": "On magnetic metals in our tests, it missed measured formation enthalpies by 0.08 eV per atom and volumes by 2% on average. Its competing phases and elements may have used any of our builds. Put on one zero, their energies agreed within 0.13 meV per atom in nine of ten, but about one magnetic run in fifty ended in another state."}, "notes": ["A learned potential took the relaxation's first steps, and DFT finished it. No distortion of lower symmetry was looked for, except any that an order of spins or orbitals brings, so the crystal may be unstable against one.", "The hull is built from a list of measured and predicted phases of these elements, in the same method. Most of those were relaxed by a learned potential and then loosely by DFT, which in a few left the potential's cell as it was.", "In our tests the cohesive energies of 22 transition metals missed by 0.4 eV per atom on average, and a compound carries its elements' errors in proportion.", "The states at the Fermi level are averaged over about 0.1 eV.", "A label such as S1 counts that element's sites, in the structure's order.", "The formation energy is relative to hcp Mg, antiferromagnetic δ-Mn (lower in r²SCAN than its usual form) and orthorhombic S₈.", "The relaxed crystal is itself among the listed phases, one from the Materials Project.", "Without a U, r²SCAN can turn an insulating sulfide or selenide with moments into a metal, as r²SCAN did GaV₄S₈ in our tests, though most such metals had no gap in HSE06 either.", "r²SCAN can give a metal moments that are too large, or that the real one lacks, and can choose the wrong order."], "caution": "Some of these results are doubtful; see the notes after them.", "values": {"formation_energy_eV_per_atom": -0.916, "energy_above_hull_meV_per_atom": 56, "cohesive_energy_eV_per_atom": 3.86, "band_gap_eV": 0.0, "states_at_fermi_level_per_eV_per_atom": 0.31, "unenhanced_sommerfeld_coefficient_mJ_per_K2_per_mol_of_atoms": 0.74, "density_g_per_cm3": 3.3, "volume_Å3_per_atom": 19.37, "magnetic_order": "ferromagnetic", "kind_of_order_is_decided_in_this_method": true, "net_moment_μB_per_formula_unit": 14.0, "dimensions_of_bonding": 3, "is_polar": false, "nearest_neighbours_Å": {"Mn–S": 2.37, "Mg–S": 2.39}, "neighbours": {"Mg": "4 S at 2.39 Å [MgS₄ tetrahedron]", "Mn": "6 S (3 at 2.37 and 3 at 2.45 Å) [MnS₆ octahedron, angles 81 to 95°]", "S1": "1 Mg at 2.39 Å and 3 Mn at 2.45 Å", "S2": "3 Mn at 2.37 Å"}, "shortest_distances_of_other_pairs_Å": {"Mn–Mn": 3.38}, "lowest_mixture_of_other_formulas": [{"formula": "MnS2", "space_group": "P-3m1", "share_of_atoms": 0.692, "formation_energy_eV_per_atom": -0.782, "structure_is_by_analogy": true}, {"formula": "MgS", "space_group": "Fm-3m", "share_of_atoms": 0.154, "formation_energy_eV_per_atom": -1.677, "structure_is_from": "the Materials Project"}, {"formula": "MnS", "space_group": "F-43m", "share_of_atoms": 0.154, "formation_energy_eV_per_atom": -1.12, "structure_is_from": "the Materials Project"}], "energy_above_that_mixture_meV_per_atom": 56}, "structure": {"cell": {"a": 10.025}, "sites": [["Mg", "4a", 0, 0, 0], ["Mn", "16e", 0.3807, 0.3807, 0.3807], ["S", "16e", 0.1378, 0.1378, 0.1378], ["S", "16e", 0.617, 0.617, 0.617]], "relaxed_in": "r²SCAN", "before_relaxation": {"source": "a calculated one from the Materials Project", "space_group": "F-43m", "cell": {"a": 9.879}, "sites": [["Mg", "4a", 0, 0, 0], ["Mn", "16e", 0.3806, 0.3806, 0.3806], ["S", "16e", 0.1394, 0.1394, 0.1394], ["S", "16e", 0.6145, 0.6145, 0.6145]]}}, "notes_on_the_results": {"notes": ["Through its 4 S, Mg shares corners with 12 Mn. Through its 6 S, Mn shares edges with 6 Mn, and corners with 3 Mg.", "Another structure of this formula, one from the Materials Project in space group R-3m, lies 24 meV per atom below the crystal. That structure has a formation energy of −0.940 eV per atom and 19.3 Å³ per atom, and is listed with 13 atoms in its primitive cell. On its own mesh of k-points, that structure's gap is zero in r²SCAN (a full calculation may find another magnetic order, and a gap that differs by about 1 eV).", "The MnS in the mixture lies 45 meV per atom below its usual form, which is in space group Fm-3m (COD 9008675).", "The Mn ions lie on a symmetry axis and, by a rough count from the net moment, may have their d level partly filled, and no run started from a Jahn–Teller distortion that alternates from ion to ion. So r²SCAN could have missed a gap that needs such a distortion, or an order of the orbitals or charges."]}, "run_times": {"relaxation_and_ground_state": ["The learned potential PET-OMat, first guess at the structure, which DFT may not use (13 atoms): 13 s on 4 vCPUs (Intel Xeon).", "r²SCAN single point, 4 runs (13 atoms, spin-polarised): from 17 s (4×4×4 k-mesh) to 33 s (7×7×7 k-mesh) on 4 vCPUs (Intel Xeon), summing to 88 s.", "r²SCAN single point, 6 runs (spin-polarised): from 12 s (13 atoms, 6×6×6 k-mesh, light settings) to 24 s (13 atoms, 7×7×7 k-mesh) on 16 vCPUs (Intel Xeon), summing to 1.8 min.", "r²SCAN relaxation, 5 runs (spin-polarised): from 16 s (13 atoms, 6×6×6 k-mesh, 6 steps) to 45 s (26 atoms, 72 k-points, 7 steps) on 16 vCPUs (Intel Xeon), summing to 2.5 min.", "r²SCAN single point with band energies (13 atoms, 7×7×7 k-mesh, bands at 45 k-points, spin-polarised): 17 s on 16 vCPUs (Intel Xeon).", "r²SCAN single point with band energies (13 atoms, 7×7×7 k-mesh, bands at 2 k-points, spin-polarised): 32 s on 4 vCPUs (Intel Xeon).", "Together these used 81 vCPU-minutes."]}}